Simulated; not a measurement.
{"formula": "Ti2RhPt9", "space_group": "P4/mmm", "property": "relaxed structure and formation energy", "method": {"name": "r²SCAN", "program": "our DFT code", "known_error": "On alloys and other crystals with few anions or none in our tests, it missed measured formation enthalpies by 0.05 eV per atom and volumes by 1.5% on average. Its competing phases and elements may have used any of our builds. Put on one zero, their energies agreed within 0.13 meV per atom in nine of ten, but about one magnetic run in fifty ended in another state."}, "notes": ["A learned potential took the relaxation's first steps, and DFT finished it. No distortion of lower symmetry was looked for, except any that an order of spins or orbitals brings, so the crystal may be unstable against one.", "The values with spin–orbit coupling rest on a further run, with no atom moved and the spins started along c. All the others leave it out. In our tests on six compounds, our DFT code and VASP differed by 0.01 eV per atom on average in the coupling's effect on the formation energy.", "The hull is built from a list of measured and predicted phases of these elements, in the same method. Most of those were relaxed by a learned potential and then loosely by DFT, which in a few left the potential's cell as it was.", "In our tests the cohesive energies of 22 transition metals missed by 0.4 eV per atom on average, and a compound carries its elements' errors in proportion.", "The states at the Fermi level are averaged over about 0.1 eV.", "A label such as Pt1 counts that element's sites, in the structure's order.", "The formation energy is relative to ω-Ti (lower in r²SCAN than its usual form), fcc Rh and fcc Pt.", "Our list of phases has no other structure of this formula, so none was compared.", "The magnetic orders were compared without spin–orbit coupling, which is strong on Rh, and can change which is lowest."], "caution": "Some of these results are doubtful; see the notes after them.", "values": {"formation_energy_eV_per_atom": -0.624, "energy_above_hull_meV_per_atom": 31, "cohesive_energy_eV_per_atom": 6.12, "band_gap_eV": 0.0, "states_at_fermi_level_per_eV_per_atom": 0.9, "unenhanced_sommerfeld_coefficient_mJ_per_K2_per_mol_of_atoms": 2.12, "density_g_per_cm3": 18.0, "volume_Å3_per_atom": 15.02, "magnetic_order": "antiferromagnetic", "kind_of_order_is_decided_in_this_method": true, "net_moment_μB_per_formula_unit": 0.0, "formation_energy_with_spin_orbit_eV_per_atom": -0.608, "band_gap_with_spin_orbit_eV": 0.0, "states_at_fermi_level_with_spin_orbit_per_eV_per_atom": 0.9, "dimensions_of_bonding": 3, "is_polar": false, "nearest_neighbours_Å": {"Ti–Pt": 2.69, "Pt–Pt": 2.75, "Rh–Pt": 2.77}, "neighbours": {"Ti": "12 Pt (4 at 2.69, 4 at 2.77 and 4 at 2.81 Å) [cuboctahedron]", "Rh": "12 Pt (4 at 2.77 and 8 at 2.81 Å) [cuboctahedron]", "Pt1": "4 Rh at 2.77 Å and 8 Pt at 2.81 Å [cuboctahedron]", "Pt2": "8 Pt (4 at 2.75 and 4 at 2.77 Å) and 4 Ti at 2.81 Å [cuboctahedron]", "Pt3": "8 Pt at 2.75 Å and 4 Ti at 2.77 Å [cuboctahedron]", "Pt4": "2 Ti at 2.69 Å, 8 Pt (2 at 2.75, 4 at 2.77 and 2 at 2.81 Å) and 2 Rh at 2.81 Å [cuboctahedron]"}, "shortest_distances_of_other_pairs_Å": {"Ti–Rh": 3.86, "Ti–Ti": 3.92, "Rh–Rh": 3.92}, "lowest_mixture_of_other_formulas": [{"formula": "TiPt8", "space_group": "I4/mmm", "share_of_atoms": 0.545, "formation_energy_eV_per_atom": -0.487, "structure_is_from": "the Materials Project"}, {"formula": "Ti2RhPt5", "space_group": "Pbam", "share_of_atoms": 0.424, "formation_energy_eV_per_atom": -0.917, "structure_is_from": "Alexandria"}, {"formula": "Rh", "share_of_atoms": 0.03}], "energy_above_that_mixture_meV_per_atom": 31}, "structure": {"cell": {"a": 3.916, "c": 11.755}, "sites": [["Ti", "2g", 0, 0, 0.3282], ["Rh", "1a", 0, 0, 0], ["Pt", "1c", 0.5, 0.5, 0], ["Pt", "2e", 0, 0.5, 0.5], ["Pt", "2h", 0.5, 0.5, 0.3352], ["Pt", "4i", 0, 0.5, 0.1712]], "relaxed_in": "r²SCAN", "before_relaxation": {"source": "a calculated one from the Alexandria database", "space_group": "P4/mmm", "cell": {"a": 3.943, "c": 11.85}, "sites": [["Ti", "2g", 0, 0, 0.3285], ["Rh", "1a", 0, 0, 0], ["Pt", "1c", 0.5, 0.5, 0], ["Pt", "2e", 0, 0.5, 0.5], ["Pt", "2h", 0.5, 0.5, 0.3354], ["Pt", "4i", 0, 0.5, 0.1714]]}}, "notes_on_the_results": {"notes": ["Only some starts reach its moments, and DFT often gives such a metal moments that the real one lacks, so this one's may not be real.", "Spin–orbit coupling takes its largest spin moment from 0.76 to 0.49 μB."]}, "run_times": {"relaxation_and_ground_state": ["The learned potential PET-MAD, first guess at the structure, which DFT may not use (12 atoms): 12 s on 4 vCPUs (Intel Xeon).", "Our DFT code, r²SCAN single point, 19 runs (12 atoms): from 14 s (200 k-points, light settings) to 40 s (243 k-points, spin-polarised, light settings) on 4 vCPUs (Intel Xeon), summing to 8.8 min.", "Our DFT code, r²SCAN single point, 7 runs (spin-polarised): from 8 s (24 atoms, 100 k-points, light settings) to 39 s (24 atoms, 300 k-points) on 16 vCPUs, summing to 2.5 min.", "Our DFT code, r²SCAN relaxation, 6 runs: from 12 s (12 atoms, 196 k-points, 5 steps) to 4.9 min (24 atoms, 300 k-points, spin-polarised, 4 steps) on 16 vCPUs, summing to 8.5 min.", "Our DFT code, r²SCAN relaxation (24 atoms, 120 k-points, spin-polarised, 5 steps): 25 min on 16 vCPUs (Intel Xeon).", "Our DFT code, r²SCAN single point, 2 runs (24 atoms, 270 k-points, spin-polarised): 3.8 to 5.4 min each on 32 vCPUs (Intel Xeon).", "Our DFT code, r²SCAN single point with band energies (24 atoms, 300 k-points, bands at 120 k-points, spin-polarised): 66 s on 16 vCPUs (AMD EPYC).", "Our DFT code, r²SCAN single point with density of states (24 atoms, 48 k-points, 384-point k-mesh for the density of states, spin-polarised): 36 s on 16 vCPUs (AMD EPYC).", "Our DFT code, r²SCAN+SOC single point with density of states (24 atoms, 48 k-points, 384-point k-mesh for the density of states): 6.7 min on 16 vCPUs (Intel Xeon).", "Together these used 17 vCPU-hours."]}}